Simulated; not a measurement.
{"formula": "C6H8MnN8O4", "space_group": "Pnnm", "property": "lattice thermal conductivity", "of": {"temperature_K": 600}, "method": {"name": "the phonons' Boltzmann equation by relaxation times, with three-phonon and isotope scattering but none by spins, and wave-like tunnelling between branches, on forces from r²SCAN+rVV10", "program": "The DFT code and phono3py 4.13, with our own scripts for the force constants", "known_error": "In our tests near 300 K, some in PBEsol, crystals that were too anharmonic for this method or had imaginary modes came out at 0.3 to 4 times the measured value."}, "notes": ["Hydrogen's zero-point motion is large, and its effect on the force constants is left out.", "Wavevectors q are in the reciprocal axes of the conventional cell.", "The remaining notes are on the crystal's structure and ground state.", "Without a U, the gap in r²SCAN+rVV10 of a compound with moments on an open d shell can be several times too narrow.", "r²SCAN+rVV10 can choose the wrong magnetic order, or give one to a crystal that really has none."], "caution": "Some of these results are doubtful; see the notes after them.", "values": {"conductivity_W_per_m_K": null}, "structure": {"cell": {"a": 5.598, "b": 14.326, "c": 7.051}, "sites": [["Mn", "2a", 0, 0, 0], ["C", "4f", 0, 0.5, 0.3899], ["C", "4g", 0.1597, 0.2944, 0], ["C", "4g", 0.1608, 0.7902, 0], ["O", "8h", 0.1976, 0.4898, 0.3086], ["N", "4g", 0.0239, 0.1534, 0], ["N", "4g", 0.0839, 0.7012, 0], ["N", "4g", 0.2287, 0.2069, 0], ["N", "4g", 0.2398, 0.6248, 0], ["H", "4g", 0.2758, 0.3546, 0], ["H", "4g", 0.3484, 0.8082, 0], ["H", "8h", 0.2058, 0.5847, 0.1165]], "relaxed_in": "r²SCAN+rVV10", "starting_structure": "a measured one from the Crystallography Open Database"}, "ground_state": {"method": "r²SCAN+rVV10", "program": "dft", "energy_above_hull_meV_per_atom": 259, "magnetic_order": "antiferromagnetic"}, "notes_on_the_results": {"notes": ["The conductivity isn't settled, since the fitted force constants give imaginary phonons, among them one of 13i cm⁻¹ at q = (0, 0, 1/3) (in the Brillouin zone of Pnnm), moving the atoms mostly along a, with 33% of its kinetic energy on N, 23% on C, 23% on O and 19% on Mn, so the crystal may be unstable at 0 K in this method, though the error from the fit or the k-points can be as large in a soft mode.", "With the imaginary modes simply left out, phono3py gives 1.9 W/(m K) at 600 K, as a mean over directions, with principal values from 1.3 to 2.3. That is by relaxation times and tunnelling, and without four-phonon scattering. It may be far off, and counts as no value. In our test in DFT, five real crystals with modes of up to 110i cm⁻¹ came out at 0.3 to 1.9 times their measured conductivities.", "The forces are those of the antiferromagnetic state that was calculated, at 0 K. Its spins then have less symmetry than the crystal, so the fit averages the force constants over their domains, and misses the harmonic forces by 0.5%. Heat that the spins carry is left out, and so is their scattering of phonons. That scattering would lower the lattice's part, above all where the spins are disordered. In our test at 300 K, MnF₂, MnO and MnTe, and NiO and Fe₂O₃ with a U, came out at 0.7 to 1.4 times their measured conductivities, but Cr₂O₃ at 3.4 times.", "Its harmonic spectrum, by frozen waves, leaves it unsettled whether any mode is imaginary. The lowest came out at 13i cm⁻¹ at Γ."]}, "run_times": {"this_property": ["Drawing of randomly displaced supercells: 15 s on 4 vCPUs (Intel Xeon).", "r²SCAN+rVV10 single point, 20 runs (spin-polarised): from 58 s (432 atoms, 1 k-point) to 2.9 min (324 atoms, 2×2×2 k-mesh) on 16 vCPUs (AMD EPYC), summing to 31 min.", "r²SCAN+rVV10 single point, 2 runs (540 atoms, 2×2×2 k-mesh, spin-polarised): 7.4 to 8.3 min each on 32 vCPUs (Intel Xeon).", "PBEsol+U single point (108 atoms, 8 k-points, spin-polarised): 21 s on 16 vCPUs (AMD EPYC).", "PBEsol+U relaxation, 3 runs (108 atoms, spin-polarised): from 29 s (12 k-points, 2 steps) to 1.7 min (8 k-points, 12 steps) on 16 vCPUs (AMD EPYC), summing to 2.8 min.", "PBEsol+U single point with band energies, 2 runs (108 atoms, 36 k-points, spin-polarised): 93 s (bands at 28 k-points) and 3.9 min (bands at 53 k-points) on 16 vCPUs (AMD EPYC).", "PBEsol+U DFPT permittivity and Born charges with their ground state (108 atoms, 12 k-points, further k-points of its own for the field's response, spin-polarised): 2.5 min on 16 vCPUs (AMD EPYC).", "phono3py, harmonic phonons, after a fit of force constants to given forces (54 atoms, 75 q-points): 4.9 min on 16 vCPUs (AMD EPYC).", "phono3py, phonon Boltzmann transport by relaxation times with three-phonon scattering, after a fit of force constants to given forces (54 atoms, 75 q-points): 7.0 min on 16 vCPUs (AMD EPYC).", "Together these used 23 vCPU-hours."]}}